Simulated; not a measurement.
{"formula": "Ca2MgPd4Sn3", "space_group": "P-4m2", "property": "relaxed structure and formation energy", "method": {"name": "r²SCAN", "program": "dft", "known_error": "On alloys and other crystals with few anions or none in our tests, it missed measured formation enthalpies by 0.05 eV per atom and volumes by 1.5% on average. Its competing phases and elements may have used any of our builds. Put on one zero, their energies agreed within 0.13 meV per atom in nine of ten, but about one magnetic run in fifty ended in another state."}, "notes": ["A learned potential took the relaxation's first steps, and DFT finished it. No distortion of lower symmetry was looked for, except any that an order of spins or orbitals brings, so the crystal may be unstable against one.", "The values with spin–orbit coupling rest on a further run, with no atom moved. All the others leave it out.", "The hull is built from a list of measured and predicted phases of these elements, in the same method. Most of those were relaxed by a learned potential and then loosely by DFT, which in a few left the potential's cell as it was.", "In our tests the cohesive energies of 22 transition metals missed by 0.4 eV per atom on average, and a compound carries its elements' errors in proportion.", "The states at the Fermi level are averaged over about 0.1 eV.", "A label such as Pd1 counts that element's sites, in the structure's order.", "Our list of phases has no other structure of this formula, so none was compared.", "r²SCAN puts grey tin, the reference for Sn, about 0.1 eV per atom too far below white tin, the metal (against the real difference in Mehl et al., arXiv:2010.07168). So a metal's formation energy can be about 0.1 eV too high for each Sn atom, as our fit to measured intermetallics also finds, with a wide scatter. That changes its energy above the hull only where elemental Sn is a competing phase."], "structure": {"cell": {"a": 4.445, "c": 11.089}, "sites": [["Ca", "2g", 0, 0.5, 0.2578], ["Mg", "1a", 0, 0, 0], ["Pd", "1c", 0.5, 0.5, 0.5], ["Pd", "1d", 0, 0, 0.5], ["Pd", "2g", 0, 0.5, 0.8647], ["Sn", "1b", 0.5, 0.5, 0], ["Sn", "2g", 0, 0.5, 0.6299]], "relaxed_in": "r²SCAN", "before_relaxation": {"source": "a calculated one from the Alexandria database", "space_group": "P-4m2", "cell": {"a": 4.436, "c": 11.339}, "sites": [["Ca", "2g", 0, 0.5, 0.256], ["Mg", "1a", 0, 0, 0], ["Pd", "1c", 0.5, 0.5, 0.5], ["Pd", "1d", 0, 0, 0.5], ["Pd", "2g", 0, 0.5, 0.863], ["Sn", "1b", 0.5, 0.5, 0], ["Sn", "2g", 0, 0.5, 0.6319]]}}, "values": {"formation_energy_eV_per_atom": -0.71, "energy_above_hull_meV_per_atom": 62, "cohesive_energy_eV_per_atom": 3.92, "band_gap_eV": 0.0, "states_at_fermi_level_per_eV_per_atom": 0.5, "unenhanced_sommerfeld_coefficient_mJ_per_K2_per_mol_of_atoms": 1.17, "density_g_per_cm3": 6.72, "volume_Å3_per_atom": 21.91, "magnetic_order": "none", "formation_energy_with_spin_orbit_eV_per_atom": -0.707, "band_gap_with_spin_orbit_eV": 0.0, "states_at_fermi_level_with_spin_orbit_per_eV_per_atom": 0.5, "dimensions_of_bonding": 3, "is_polar": false, "nearest_neighbours_Å": {"Pd–Sn": 2.6, "Mg–Pd": 2.68, "Ca–Sn": 3.38}, "neighbours": {"Ca": "6 Sn (4 at 3.38 and 2 at 3.62 Å), 8 Pd (4 at 3.42 and 4 at 3.49 Å) and 2 Mg at 3.62 Å [1 more Sn at 4.13 Å]", "Mg": "4 Pd at 2.68 Å, 4 Sn at 3.14 Å and 4 Ca at 3.62 Å [distorted cuboctahedron]", "Pd1 and Pd2": "4 Sn at 2.65 Å, 4 Pd at 3.14 Å and 4 Ca at 3.49 Å", "Pd3": "3 Sn (1 at 2.60 and 2 at 2.68 Å), 2 Mg at 2.68 Å and 4 Ca at 3.42 Å", "Sn1": "4 Pd at 2.68 Å, 4 Mg at 3.14 Å and 4 Ca at 3.62 Å [distorted cuboctahedron]", "Sn2": "5 Pd (1 at 2.60 and 4 at 2.65 Å) and 4 Ca at 3.38 Å"}, "lowest_mixture_of_other_formulas": [{"formula": "CaPdSn", "space_group": "Pnma", "share_of_atoms": 0.6, "formation_energy_eV_per_atom": -0.843, "structure_is_from": "the Materials Project"}, {"formula": "MgPd2Sn", "space_group": "Fm-3m", "share_of_atoms": 0.4, "formation_energy_eV_per_atom": -0.666, "structure_is_from": "the Materials Project"}], "energy_above_that_mixture_meV_per_atom": 62}, "notes_on_the_results": {"notes": ["The formation energy is relative to fcc Ca, hcp Mg, fcc Pd (ferromagnetic in r²SCAN, unlike the real metal; the moments lower that metal by about 10 meV per Pd atom) and grey Sn.", "No lower state came from starting with parallel or opposed spins."]}, "run_times": {"relaxation_and_ground_state": ["The learned potential PET-MAD, first guess at the structure, which DFT may not use (10 atoms): 11 s on 4 vCPUs (AMD EPYC).", "r²SCAN single point, 8 runs: from 18 s (10 atoms, 75 k-points, spin-polarised) to 52 s (10 atoms, 384 k-points) on 4 vCPUs (Intel Xeon), summing to 4.2 min.", "r²SCAN single point, 2 runs (20 atoms, 72 k-points, spin-polarised, light settings): 34 to 42 s each on 16 vCPUs.", "r²SCAN relaxation, 2 runs (10 atoms): 10 s (192 k-points, 7 steps) and 34 s (384 k-points, 5 steps) on 16 vCPUs (AMD EPYC).", "r²SCAN single point with band energies (10 atoms, 196 k-points, bands at 121 k-points): 14 s on 16 vCPUs (AMD EPYC).", "r²SCAN single point with density of states (10 atoms, 147 k-points, 1,176-point k-mesh for the density of states): 18 s on 16 vCPUs (Intel Xeon).", "r²SCAN+SOC single point with density of states (10 atoms, 147 k-points, 1,176-point k-mesh for the density of states): 70 s on 16 vCPUs (Intel Xeon).", "Together these used 77 vCPU-minutes."]}}